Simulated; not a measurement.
{"formula": "Rb3Lu(PO4)2", "space_group": "P-3m1", "property": "large polarons", "method": {"name": "r²SCAN, by Fröhlich's model and Feynman's solution of it, from the band masses, the Born charges and the vibrations at Γ", "program": "dft", "known_error": "In our tests on six simple semiconductors and halides, the electrons' coupling lay within 20% of the value that follows from measurements in five (listed by Devreese, arXiv:cond-mat/0004497) and was half of it in CuCl (whose measured phonon we took from memory), and holes, edges of d or f bands and compounds of Pb, Bi or Po weren't tested."}, "notes": ["r²SCAN puts lutetium's filled 4f level too high, which may make the holes too heavy. In our tests on 66 wide-gap oxides of Lu, their conductivity mass in r²SCAN was typically 1.5 times that on HSE06's bands, and in 20 it was over twice that.", "Masses are in electron masses, at the polar phonons' energy from each band edge, and α is the Fröhlich coupling. The model leaves out short-range forces, which can trap a carrier whatever its α.", "The remaining notes are on the crystal's structure and ground state.", "The gap in r²SCAN is typically 20 to 30% too narrow, by our tests."], "caution": "Some of these results are doubtful; see the notes after them.", "structure": {"cell": {"a": 5.644, "c": 8.08}, "sites": [["Rb", "1a", 0, 0, 0], ["Rb", "2d", "1/3", "2/3", 0.2467], ["Lu", "1b", 0, 0, 0.5], ["P", "2d", "1/3", "2/3", 0.7221], ["O", "2d", "1/3", "2/3", 0.9097], ["O", "6i", 0.1841, 0.8159, 0.6563]], "relaxed_in": "r²SCAN", "starting_structure": "a calculated one from the Materials Project"}, "values": {"electron_frohlich_coupling": null, "electron_polaron_binding_meV": null, "electron_polaron_mass_m_e": null, "hole_frohlich_coupling": null, "hole_polaron_binding_meV": null, "hole_polaron_mass_m_e": null, "mean_longitudinal_polar_phonon_meV": null}, "ground_state": {"method": "r²SCAN", "program": "dft", "energy_above_hull_meV_per_atom": 0, "magnetic_order": "none"}, "notes_on_the_results": {"notes": ["A vibration at Γ is too near zero to tell whether the crystal would distort. It lies at 23i cm⁻¹, and its kinetic energy is 72% O and 25% Rb.", "ε∞ is 2.67. What follows is for the undistorted crystal, and leaves out any vibration that stays imaginary with the long wave's own field. By the others, 1/ε∞ − 1/ε₀, as a mean over directions, is 0.280. The longitudinal polar modes that screen most lie between 9 and 139 meV. One mean stands for them only roughly. Of all this, only ε∞ counts as a value.", "Electrons, at Γ: the conductivity mass is 0.45, and α uses ⟨√m⟩² = 0.45. Summed over the polar modes, α is 4.04, and with a mean phonon of 37 meV the length √(ħ/2mω) is 15.1 Å. The polaron is bound by 158 meV, and its mass is 1.2. None of these numbers for the electrons counts as a value, since the crystal may distort.", "Holes, at K: the conductivity mass is 2.8, and α uses ⟨√m⟩² = 3.1. Summed over the polar modes, α is 10.66, and with a mean phonon of 37 meV the length √(ħ/2mω) is 5.7 Å. The polaron is bound by 552 meV, and its mass is 950. With the band's anisotropy, the coupling is taken to add to the polaron's mass as α = 12.50 would in a round band. By direction and band, the masses run from about 1.4 to 5.1 or more, so one mass stands for them only roughly. The polaron's binding and mass are unsure, since so strongly coupled a carrier may well trap itself and hop, which a large polaron's model doesn't describe. At 0.84 Å⁻¹ from this edge the band is still within 0.03 eV of it, where even the heaviest fitted mass would put it 0.53 eV away. So the band is flatter along that way than the model takes it to be, or has another valley there, and these carriers' values are rough. None of these numbers for the holes counts as a value, since the crystal may distort."]}, "run_times": {"this_property": ["r²SCAN DFPT Γ-point phonons, permittivity and Born charges with their ground state (14 atoms, 48 k-points, further k-points of its own for the field's response): 26 s on 16 vCPUs (AMD EPYC).", "r²SCAN single point with band energies, 4 runs (14 atoms, 48 k-points): from 8 s (bands at 3 k-points) to 18 s (bands at 56 k-points) on 4 vCPUs (AMD EPYC), summing to 45 s.", "r²SCAN single point with band energies (14 atoms, 48 k-points, bands at 70 k-points): 9 s on 16 vCPUs (AMD EPYC).", "Together these used 12 vCPU-minutes."]}}